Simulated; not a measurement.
{"series": "Guests put into the same voids of amorphous Ta₄N, in which only the guest changes", "guest": "Ta", "host": "amorphous Ta₄N", "what": "One extra Ta atom, put in turn into each cell's roomiest void and the roomiest that lies 4.5 Å or more from that, and the lowest way that was found out of the place in which it comes to rest. That can be the site of a host atom, which it has pushed away. These are single hops, often uphill or with neighbours moving too, and not a path across the film.", "method": "Plane-wave PAW DFT in our DFT code, in neutral cells at the host's own lattice, with a Gaussian smearing of 0.1 eV and no vibrational terms. r²SCAN relaxed the atoms to about 0.025 eV/Å, and ran climbing-image elastic bands to 0.06, at the one k-point (¼, ¼, ¼) and without the program's default test that a top has only one unstable direction. Its energies are single points with a search for lower electronic states, on a shifted 2×2×2 mesh, with a smooth cutoff centred on 510 eV, and are extrapolated to no smearing. PBEsol and RPBE have the same structures, scaled to the host's volume in that functional, with no relaxation or search of their own, so a very low barrier can come out negative. They start from r²SCAN's state, or for a foreign guest from V to Ni afresh, with a moment on it.", "search": "The learned potential PET-MAD-S 1.6 let the guest fall, up to six times, to any lower state that it found within 2 Å or behind a barrier under 0.3 eV. It then pulled it in up to 16 directions until it rested in a well 2 Å or more away, and relaxed up to six of those paths. r²SCAN ran up to four of the lowest. From r²SCAN's start, another learned potential then made bands to up to 32 points around the guest, and r²SCAN ran up to three of the lowest. Where r²SCAN met a lower start, both searches proposed again from there, for up to six rounds in all. r²SCAN's lowest band from the last start that moves the guest 1.8 Å or more is given, with any that ends in a well preferred.", "definitions": "The solution energy is the cell's with the guest, less the host's and that of an atom of the guest's element. Where the host relaxed to a lower state once the guest was taken out, that state is the reference (host_settled_by_eV). The barrier is the path's top over its start, and the top over the element is the sum of those two. Any settling of the glass along the path counts in its top and end. An element's reference is its crystal, relaxed in each functional: body-centred cubic Ta. A rate is (kT/h) exp(−barrier/kT), with that prefactor assumed, for a guest that is already at the start. It ignores the hop back, and so is no rate of diffusion. Neighbours lie within 0.45 Å of the sum of the two covalent radii. Charges and volumes are Bader's, and are null where the program warned of unstable basins at or beside the guest, and for Be, whose charges proved erratic. Moments are Hirshfeld's, and in a host that is otherwise no magnet a small one on the cell alone may be an artefact. atoms_near lists those within 3.6 Å of the guest, by their x, y and z from it in Å. band is at the one k-point, and gives each image's distance of the guest from its start in Å, and its energy in eV. Of the other bands, an unfinished one was usually stopped as too high, so its top is no saddle, and one to no well ends under 0.05 eV below its top. band's_warnings are the program's own codes. estimated_change_at_a_relaxed_volume_eV comes from the pressures and the bulk modulus, and isn't included in any value.", "lab_check": "This missed its check. It rests on three loose measurements of Cu's activation energy, with a mark of 25% on average. The last probably includes the energy of solution, and our mean top over the element is 58% under it. We found no value that we could use for amorphous Ta–N, Ta–Si–N, Ti–Si–N, W–N or a carbide. In 32 scored cases in metallic glasses the same barrier was on average 53% off, and too low in all. So these single hops' barriers and rates shouldn't be taken for those of long-range diffusion. No solution energy was checked.", "known_errors": "Sites differ, so in nitrides and carbides a case's mean solution energy has a standard error of about 0.24 eV (34% of its typical size), and its mean barrier one of 0.23 eV (18%). In other hosts those are 0.16 eV (26%) and 0.18 eV (16%). A missed path leaves a barrier too high, and a missed site leaves a solution energy too high and usually its barrier too low. A settling of the glass that no run exposed counts as binding, and leaves a solution energy too low. The later rounds of the search lowered the first round's top by over 0.1 eV in 161 of 791 voids. In 5% of hops the motion across the top is chiefly the host's, so the barrier of the guest's own step may differ. In 15 cases, a search twice as hard from another seed moved 90 solution energies by a mean of 0.24 eV (31% of their mean size): 22 down and 14 up by over 0.1 eV, and at worst by 2.0. It moved 88 barriers by a mean of 0.29 eV (22% of their mean size): 22 down and 24 up by over 0.1 eV, and at worst by 2.5. It moved those 15 cases' mean barriers by a mean of 0.16 eV (12% of their mean size). Going from the one k-point to the mesh moved 1309 barriers of voids and vacancies by a mean of 0.05 eV (5% of their mean size), and a 3×3×3 mesh then moved 16 voids' barriers by a mean of 0.02 eV (1% of their mean size). VASP's r²SCAN, on the same structures, differed from 23 barriers by a mean of 0.005 eV (0.5% of their mean size). The test of a top's order left 13 voids' barriers unchanged, 12 of them in metallic glasses. Three more, in trial cells of nitrides, gave no comparison, as the repeat found a lower start. No larger cell was tried.", "the_host": {"cells": "3 periodic cells with no surface, chosen from four or five for a low energy and no strong Bragg peak, though so small a cell can be partly ordered or demixed. Learned potentials quenched them from the melt (NEP89, under 1 GPa, at about 200 K/ps; PET-MAD-S 1.6 at about 300 K/ps), with springs to keep hot anions from pairing. The learned PET-MAD-S 1.6 annealed each briefly and kept whichever of 650 or more local disturbances, swaps of unlike atoms among them, lowered it, and r²SCAN relaxed it to about zero stress. Such a glass can still settle further, and a deposited film can be more porous, less pure or crystalline.", "atoms_in_a_cell": {"N": 20, "Ta": 80}, "in_r²SCAN_without_spin": {"density_g_cm3": 15.5, "one_cell's_rough_bulk_modulus_GPa": 220, "states_at_the_Fermi_level_per_eV_and_atom": 0.56, "mean_Bader_charges_e": {"N": -1.79, "Ta": 0.45}}}, "over_the_voids": {"solution_energy_eV": {"count": 6, "mean": {"PBEsol": 0.13, "RPBE": 0.24}, "r²SCAN's_range": [-0.55], "r²SCAN's_standard_error": 0.38, "methods'_agreement_beyond_0.05_eV": {"on_each_member's_sign": {"agree": 5, "disagree": 0, "too_close_to_tell": 1}, "on_each_pair's_order": {"agree": 12, "disagree": 0, "too_close_to_tell": 3}}}, "barrier_eV": {"count": 6, "mean": {"r²SCAN": 2.39, "PBEsol": 2.31, "RPBE": 2.21}, "r²SCAN's_range": [3.29], "r²SCAN's_standard_error": 0.35, "methods'_agreement_beyond_0.05_eV": {"on_each_member's_sign": {"agree": 6, "disagree": 0}, "on_each_pair's_order": {"agree": 15, "disagree": 0}}}, "top_over_the_element_eV": {"count": 6, "mean": {"r²SCAN": 2.58, "PBEsol": 2.45, "RPBE": 2.44}, "r²SCAN's_range": [2.35], "r²SCAN's_standard_error": 0.07, "methods'_agreement_beyond_0.05_eV": {"on_each_member's_sign": {"agree": 6, "disagree": 0}, "on_each_pair's_order": {"agree": 9, "disagree": 0, "too_close_to_tell": 6}}}}, "voids": [{"cell": 1, "doubts": ["Some of these results are doubtful; see the notes after them."], "solution_energy_eV": {"r²SCAN": -0.34, "PBEsol": -0.4, "RPBE": -0.36}, "barrier_eV": {"r²SCAN": 2.91, "PBEsol": 2.9, "RPBE": 2.78}, "top_over_the_element_eV": {"r²SCAN": 2.58, "PBEsol": 2.51, "RPBE": 2.42}, "end_over_start_eV": {"r²SCAN": 1.64, "PBEsol": 1.62, "RPBE": 1.63}, "log10_of_the_hop's_rate_per_s": {"100 °C": {"r²SCAN": -26.5, "PBEsol": -26.3, "RPBE": -24.7, "spread": 1.8}, "400 °C": {"r²SCAN": -8.7, "PBEsol": -8.6, "RPBE": -7.7, "spread": 1.0}}, "in_r²SCAN": {"start's_distance_from_the_void_Å": 0.7, "at_the_start": {"neighbours": {"N": {"count": 3, "shortest_Å": 2.14, "mean_Å": 2.2}, "Ta": {"count": 12, "shortest_Å": 2.69, "mean_Å": 3.06}}, "charge_e": 0.79, "volume_Å³": 14.9, "moment_μB": 0.0, "atoms_near": "N 1.67 0.43 1.27; N 0.94 -0.04 -2.02; N -1.63 1.09 1.07; Ta -1.20 -2.26 0.85; Ta 2.64 -0.34 -0.55; Ta -1.24 2.46 -0.43; Ta -1.15 0.22 -2.59; Ta 1.55 2.38 0.68; Ta 1.21 -1.24 2.44; Ta -3.07 0.20 -0.23; Ta 0.57 -2.10 -2.28; Ta -1.32 0.24 2.97; Ta 1.23 2.10 -2.19; Ta 1.62 -2.87 0.10; N -0.82 -1.90 2.89"}, "host_atoms_displaced_over_1_Å_at_the_start": {"N": 2}, "rise_in_the_cell's_pressure_on_insertion_GPa": 2.6, "estimated_change_at_a_relaxed_volume_eV": {"solution_energy": -0.15, "barrier": -0.01}, "at_the_top": {"neighbours": {"N": {"count": 3, "shortest_Å": 2.2, "mean_Å": 2.26}, "Ta": {"count": 11, "shortest_Å": 2.61, "mean_Å": 3.09}}, "charge_e": 0.72, "volume_Å³": 16.1, "moment_μB": 0.0, "atoms_near": "N -2.00 0.73 -0.58; N 2.08 0.45 0.84; N 0.06 -2.02 1.11; Ta -0.81 -0.12 2.48; Ta -0.66 1.83 -1.92; Ta -0.20 -2.62 -1.01; Ta 2.08 1.69 -0.93; Ta 2.15 -1.66 0.96; Ta -1.79 2.28 0.75; Ta -2.19 -0.67 -2.01; Ta 1.08 2.44 1.48; Ta -2.01 -2.47 1.34"}, "moving_most_across_the_top": "Ta, 4.4 Å from the guest", "at_the_end": {"neighbours": {"N": {"count": 3, "shortest_Å": 2.13, "mean_Å": 2.25}, "Ta": {"count": 13, "shortest_Å": 2.87, "mean_Å": 3.2}}, "charge_e": 0.94, "volume_Å³": 16.8, "moment_μB": 0.0}, "jump_Å": 2.41, "neighbours_left_behind": 7, "other_atoms_that_moved_over_1_Å": ["Ta 2.3", "Ta 1.5", "N 1.3", "N 1.1"], "band": [[0.0, 0.0], [0.3, 0.58], [0.8, 1.24], [1.1, 1.49], [1.5, 1.99], [1.6, 2.48], [1.8, 2.77], [1.8, 2.7], [2.0, 2.61], [2.2, 1.84], [2.4, 1.53]], "other_bands'_tops_eV": ["2.78", "2.78", "2.94 (unfinished)", "2.95 (unfinished)", "3.24 (unfinished)", "4.01 (unfinished)"], "moved_with_spin": false, "rise_in_the_cell's_pressure_from_start_to_top_GPa": 0.08}, "notes_on_the_results": {"doubts": ["The motion across the top is chiefly that of other atoms, so the barrier of the hopping atom's own step may differ."]}}, {"cell": 1, "solution_energy_eV": {"r²SCAN": -0.55, "PBEsol": -0.58, "RPBE": -0.4}, "barrier_eV": {"r²SCAN": 3.29, "PBEsol": 3.13, "RPBE": 3.02}, "top_over_the_element_eV": {"r²SCAN": 2.74, "PBEsol": 2.55, "RPBE": 2.62}, "end_over_start_eV": {"r²SCAN": 2.14, "PBEsol": 1.99, "RPBE": 1.89}, "log10_of_the_hop's_rate_per_s": {"100 °C": {"r²SCAN": -31.5, "PBEsol": -29.4, "RPBE": -27.9, "spread": 3.6}, "400 °C": {"r²SCAN": -11.5, "PBEsol": -10.3, "RPBE": -9.5, "spread": 2.0}}, "in_r²SCAN": {"start's_distance_from_the_void_Å": 0.9, "at_the_start": {"neighbours": {"N": {"count": 1, "shortest_Å": 2.46, "mean_Å": 2.46}, "Ta": {"count": 13, "shortest_Å": 2.69, "mean_Å": 3.07}}, "charge_e": 0.17, "volume_Å³": 18.0, "moment_μB": 0.0, "atoms_near": "N -0.24 -2.44 0.12; Ta -2.00 1.80 0.04; Ta 1.32 0.17 2.46; Ta 1.82 0.42 -2.12; Ta -2.31 -1.65 0.25; Ta 2.03 -2.00 -0.20; Ta -1.76 0.16 2.42; Ta 1.65 2.58 -0.15; Ta -0.55 2.02 -2.29; Ta -0.13 -2.37 -2.00; Ta 3.21 0.36 0.44; Ta -0.22 -2.41 2.24; Ta -2.94 -0.03 -1.88; N 1.91 -1.83 -2.33; Ta -0.30 2.98 1.93"}, "host_atoms_displaced_over_1_Å_at_the_start": {"N": 1, "Ta": 2}, "rise_in_the_cell's_pressure_on_insertion_GPa": 1.43, "estimated_change_at_a_relaxed_volume_eV": {"solution_energy": -0.04, "barrier": -0.07}, "at_the_top": {"neighbours": {"N": {"count": 2, "shortest_Å": 2.12, "mean_Å": 2.29}, "Ta": {"count": 11, "shortest_Å": 2.68, "mean_Å": 3.08}}, "charge_e": 0.4, "volume_Å³": 18.1, "moment_μB": 0.0, "atoms_near": "N -1.62 -1.37 0.06; N 0.50 -0.46 -2.36; Ta 1.99 1.72 0.50; Ta -0.09 1.54 2.32; Ta -1.46 -1.18 -2.10; Ta 0.55 1.75 -2.14; Ta 2.77 -0.81 -0.04; Ta 1.37 -0.93 2.41; Ta -1.54 -1.20 2.26; Ta -0.32 -3.09 0.27; Ta -3.17 0.05 0.08"}, "moving_most_across_the_top": "the guest", "at_the_end": {"neighbours": {"N": {"count": 2, "shortest_Å": 2.06, "mean_Å": 2.14}, "Ta": {"count": 13, "shortest_Å": 2.72, "mean_Å": 3.11}}, "charge_e": 0.56, "volume_Å³": 16.5, "moment_μB": 0.0}, "jump_Å": 2.83, "neighbours_left_behind": 6, "other_atoms_that_moved_over_1_Å": ["Ta 2.7", "Ta 2.3", "N 1.3", "N 1.1"], "band": [[0.0, 0.0], [0.2, 0.51], [0.4, 0.57], [0.5, 0.49], [0.6, 0.61], [0.9, 1.26], [1.4, 2.29], [1.9, 3.19], [2.5, 2.58], [2.8, 2.34], [2.8, 2.05]], "other_bands'_tops_eV": ["3.70 (unfinished)", "3.80 (unfinished)", "4.81 (unfinished)", "6.11 (unfinished)"], "moved_with_spin": false, "rise_in_the_cell's_pressure_from_start_to_top_GPa": 0.83}}, {"cell": 2, "solution_energy_eV": {"r²SCAN": 0.46, "PBEsol": 0.27, "RPBE": 0.46}, "barrier_eV": {"r²SCAN": 2.02, "PBEsol": 2.09, "RPBE": 1.84}, "top_over_the_element_eV": {"r²SCAN": 2.49, "PBEsol": 2.36, "RPBE": 2.31}, "end_over_start_eV": {"r²SCAN": -0.31, "PBEsol": -0.07, "RPBE": -0.32}, "log10_of_the_hop's_rate_per_s": {"100 °C": {"r²SCAN": -14.4, "PBEsol": -15.3, "RPBE": -12.0, "spread": 3.3}, "400 °C": {"r²SCAN": -2.0, "PBEsol": -2.5, "RPBE": -0.7, "spread": 1.8}}, "in_r²SCAN": {"start's_distance_from_the_void_Å": 0.2, "at_the_start": {"neighbours": {"N": {"count": 4, "shortest_Å": 2.11, "mean_Å": 2.28}, "Ta": {"count": 12, "shortest_Å": 2.69, "mean_Å": 3.14}}, "charge_e": 0.9, "volume_Å³": 14.6, "moment_μB": 0.0}, "host_atoms_displaced_over_1_Å_at_the_start": {"N": 1}, "rise_in_the_cell's_pressure_on_insertion_GPa": 2.06, "estimated_change_at_a_relaxed_volume_eV": {"solution_energy": -0.1, "barrier": -0.11}, "at_the_top": {"neighbours": {"N": {"count": 2, "shortest_Å": 2.01, "mean_Å": 2.09}, "Ta": {"count": 12, "shortest_Å": 2.78, "mean_Å": 3.12}}, "charge_e": 0.66, "volume_Å³": 16.6, "moment_μB": 0.0}, "moving_most_across_the_top": "Ta, 2.8 Å from the guest", "at_the_end": {"neighbours": {"N": {"count": 3, "shortest_Å": 2.08, "mean_Å": 2.34}, "Ta": {"count": 12, "shortest_Å": 2.8, "mean_Å": 3.09}}, "charge_e": 0.77, "volume_Å³": 15.9, "moment_μB": 0.0}, "jump_Å": 3.13, "neighbours_left_behind": 9, "other_atoms_that_moved_over_1_Å": ["Ta 2.7", "Ta 2.1"], "band": [[0.0, 0.0], [0.4, 0.84], [1.0, 0.65], [1.3, 0.82], [1.8, 1.55], [2.1, 1.77], [2.3, 1.79], [2.6, 1.94], [2.9, 1.3], [3.0, -0.05], [3.1, -0.45]], "other_bands'_tops_eV": ["3.88", "3.72 (unfinished)", "3.82 (unfinished)"], "moved_with_spin": false, "rise_in_the_cell's_pressure_from_start_to_top_GPa": 0.94}}, {"cell": 2, "solution_energy_eV": {"r²SCAN": -0.12, "PBEsol": -0.03, "RPBE": -0.06}, "barrier_eV": {"r²SCAN": 2.47, "PBEsol": 2.18, "RPBE": 2.33}, "top_over_the_element_eV": {"r²SCAN": 2.35, "PBEsol": 2.16, "RPBE": 2.27}, "end_over_start_eV": {"r²SCAN": 1.47, "PBEsol": 1.14, "RPBE": 1.38}, "log10_of_the_hop's_rate_per_s": {"100 °C": {"r²SCAN": -20.5, "PBEsol": -16.6, "RPBE": -18.6, "spread": 3.9}, "400 °C": {"r²SCAN": -5.3, "PBEsol": -3.2, "RPBE": -4.3, "spread": 2.1}}, "in_r²SCAN": {"start's_distance_from_the_void_Å": 0.4, "at_the_start": {"neighbours": {"Ta": {"count": 12, "shortest_Å": 2.55, "mean_Å": 2.95}}, "charge_e": -0.46, "volume_Å³": 18.4, "moment_μB": 0.0, "atoms_near": "Ta -2.36 -0.62 0.75; Ta 2.05 -0.09 -1.72; Ta -0.79 2.13 1.42; Ta -0.11 -2.32 -1.34; Ta 1.83 -1.87 1.00; Ta 2.27 1.19 1.19; Ta -2.17 1.48 -1.07; Ta 0.76 2.70 -0.70; Ta 0.59 -0.21 2.95; Ta -0.27 1.00 -3.04; Ta -0.91 -2.81 1.82"}, "host_atoms_displaced_over_1_Å_at_the_start": {}, "rise_in_the_cell's_pressure_on_insertion_GPa": 2.34, "estimated_change_at_a_relaxed_volume_eV": {"solution_energy": -0.13, "barrier": -0.03}, "at_the_top": {"neighbours": {"Ta": {"count": 11, "shortest_Å": 2.61, "mean_Å": 2.99}}, "charge_e": -0.37, "volume_Å³": 19.9, "moment_μB": 0.0, "atoms_near": "Ta 0.58 -0.64 -2.47; Ta -0.78 2.15 -1.30; Ta -0.88 -0.63 2.41; Ta 0.27 -2.62 0.40; Ta -2.24 1.55 0.82; Ta 0.80 2.53 1.33; Ta 2.08 -1.05 1.97; Ta 2.78 -1.12 -0.91; Ta 2.45 1.75 -1.06; Ta -3.34 -1.22 0.20"}, "moving_most_across_the_top": "the guest", "at_the_end": {"neighbours": {"Ta": {"count": 12, "shortest_Å": 2.7, "mean_Å": 3.0}}, "charge_e": -0.24, "volume_Å³": 19.1, "moment_μB": 0.0}, "jump_Å": 2.69, "neighbours_left_behind": 6, "other_atoms_that_moved_over_1_Å": ["Ta 2.6", "Ta 2.0", "N 1.2"], "band": [[0.0, 0.0], [0.0, 0.39], [0.0, 0.6], [0.2, 1.05], [0.6, 1.76], [1.0, 1.76], [1.1, 1.7], [1.3, 1.93], [1.8, 2.34], [2.3, 1.93], [2.7, 1.46]], "other_bands'_tops_eV": ["2.42", "2.79 (unfinished)", "3.34 (unfinished)"], "moved_with_spin": false, "rise_in_the_cell's_pressure_from_start_to_top_GPa": 0.23}}, {"cell": 3, "solution_energy_eV": {"r²SCAN": -0.29, "PBEsol": -0.32, "RPBE": -0.09}, "barrier_eV": {"r²SCAN": 2.79, "RPBE": 2.46}, "top_over_the_element_eV": {"r²SCAN": 2.5, "PBEsol": 2.52, "RPBE": 2.38}, "end_over_start_eV": {"r²SCAN": 2.58, "PBEsol": 2.67, "RPBE": 2.29}, "log10_of_the_hop's_rate_per_s": {"100 °C": {"r²SCAN": -24.8, "PBEsol": -25.5, "RPBE": -20.4, "spread": 5.1}, "400 °C": {"r²SCAN": -7.7, "PBEsol": -8.1, "RPBE": -5.3, "spread": 2.8}}, "in_r²SCAN": {"start's_distance_from_the_void_Å": 0.8, "at_the_start": {"neighbours": {"N": {"count": 2, "shortest_Å": 2.1, "mean_Å": 2.12}, "Ta": {"count": 12, "shortest_Å": 2.7, "mean_Å": 3.04}}, "charge_e": 0.65, "volume_Å³": 16.0, "moment_μB": 0.0, "atoms_near": "N 2.04 -0.51 0.03; N -1.05 1.14 -1.46; Ta -1.37 -2.31 0.32; Ta 2.21 1.63 -0.08; Ta -0.09 1.92 2.12; Ta -2.20 0.12 1.86; Ta -0.91 -0.50 -2.79; Ta 1.58 -2.51 0.28; Ta 0.79 1.66 -2.55; Ta -2.99 0.34 -0.91; Ta -1.28 2.93 -0.37; Ta 2.35 -0.20 2.24; Ta 2.25 -0.69 -2.26; Ta -0.21 -1.79 2.78"}, "host_atoms_displaced_over_1_Å_at_the_start": {"N": 2, "Ta": 4}, "rise_in_the_cell's_pressure_on_insertion_GPa": 1.59, "estimated_change_at_a_relaxed_volume_eV": {"solution_energy": -0.05, "barrier": -0.11}, "at_the_top": {"neighbours": {"N": {"count": 1, "shortest_Å": 2.11, "mean_Å": 2.11}, "Ta": {"count": 11, "shortest_Å": 2.71, "mean_Å": 2.99}}, "charge_e": 0.48, "volume_Å³": 17.2, "moment_μB": 0.0, "atoms_near": "N 0.36 -2.07 0.20; Ta -1.00 0.06 -2.52; Ta 0.74 1.05 2.54; Ta 2.71 -0.33 0.97; Ta 2.17 0.34 -1.97; Ta -1.91 0.48 2.20; Ta 0.41 -1.81 2.31; Ta -0.95 2.67 0.91; Ta 0.22 2.31 -1.92; Ta 0.54 -2.28 -1.93; N -2.73 -0.34 -1.35; Ta 1.90 2.39 0.32; Ta -3.10 1.42 -0.31"}, "moving_most_across_the_top": "Ta, 2.9 Å from the guest", "at_the_end": {"neighbours": {"N": {"count": 1, "shortest_Å": 2.05, "mean_Å": 2.05}, "Ta": {"count": 12, "shortest_Å": 2.79, "mean_Å": 3.07}}, "charge_e": 0.51, "volume_Å³": 17.6, "moment_μB": 0.0}, "jump_Å": 2.58, "neighbours_left_behind": 7, "other_atoms_that_moved_over_1_Å": ["Ta 3.0", "Ta 2.2", "Ta 1.1"], "band": [[0.0, 0.0], [0.1, 0.32], [0.3, 0.64], [0.4, 1.1], [0.8, 1.88], [1.4, 2.48], [2.2, 2.68], [2.3, 2.8], [2.4, 3.04], [2.5, 2.79], [2.6, 2.65]], "other_bands'_tops_eV": ["3.69 (unfinished)", "5.14 (unfinished)", "6.78 (unfinished)"], "moved_with_spin": false, "rise_in_the_cell's_pressure_from_start_to_top_GPa": 1.12}}, {"cell": 3, "took_the_site_of_a_host_atom": "Ta", "solution_energy_eV": {"PBEsol": 1.87, "RPBE": 1.88}, "barrier_eV": {"PBEsol": 0.74, "RPBE": 0.79}, "top_over_the_element_eV": {"PBEsol": 2.6, "RPBE": 2.68}, "end_over_start_eV": {"PBEsol": 0.29, "RPBE": 0.35}, "log10_of_the_hop's_rate_per_s": {"100 °C": {"r²SCAN": 1.2, "PBEsol": 2.9, "RPBE": 2.2, "spread": 1.7}, "400 °C": {"r²SCAN": 6.6, "PBEsol": 7.6, "RPBE": 7.2, "spread": 1.0}}, "in_r²SCAN": {"start's_distance_from_the_void_Å": 1.9, "at_the_start": {"neighbours": {"N": {"count": 1, "shortest_Å": 2.55, "mean_Å": 2.55}, "Ta": {"count": 12, "shortest_Å": 2.68, "mean_Å": 3.11}}, "charge_e": -0.11, "volume_Å³": 19.4, "moment_μB": 0.0, "atoms_near": "N 0.26 1.85 1.73; Ta 2.16 0.60 1.48; Ta -1.94 1.16 1.49; Ta -1.40 -1.57 -1.72; Ta 1.57 -2.20 -0.30; Ta 2.38 0.55 -1.34; Ta 0.72 2.81 -0.16; Ta 0.01 1.46 -2.70; Ta 0.88 -1.47 2.83; Ta -2.83 0.88 -1.82; Ta 1.10 -1.29 -3.05"}, "host_atoms_displaced_over_1_Å_at_the_start": {"Ta": 1}, "rise_in_the_cell's_pressure_on_insertion_GPa": 2.63, "estimated_change_at_a_relaxed_volume_eV": {"solution_energy": -0.15, "barrier": -0.03}, "at_the_top": {"neighbours": {"N": {"count": 1, "shortest_Å": 2.39, "mean_Å": 2.39}, "Ta": {"count": 12, "shortest_Å": 2.63, "mean_Å": 3.09}}, "charge_e": 0.01, "volume_Å³": 19.2, "moment_μB": 0.0}, "moving_most_across_the_top": "the guest", "at_the_end": {"neighbours": {"Ta": {"count": 12, "shortest_Å": 2.6, "mean_Å": 3.02}}, "charge_e": -0.05, "volume_Å³": 18.6, "moment_μB": 0.0}, "jump_Å": 2.27, "neighbours_left_behind": 6, "other_atoms_that_moved_over_1_Å": ["Ta 1.8", "Ta 1.3"], "band": [[0.0, 0.0], [0.2, 0.12], [0.5, 0.28], [0.9, 0.71], [1.3, 0.61], [1.6, 0.41], [1.7, 0.39], [1.7, 0.63], [1.8, 0.81], [2.1, 0.49], [2.3, 0.4]], "other_bands'_tops_eV": ["0.81", "1.41 (unfinished)", "1.91 (unfinished)"], "moved_with_spin": false, "rise_in_the_cell's_pressure_from_start_to_top_GPa": 0.24}}], "run_times": ["a search for paths on the learned potential PET-MAD-S 1.6 (101 atoms): 3,075 s on 16 vCPUs (Intel Xeon).", "r²SCAN relaxations and elastic bands in our DFT code, for a guest in a void, 13 runs (101 atoms): 43 to 195 s each on one H100.", "searches for saddles and their ends with a learned potential, and not DFT, 6 runs (101 atoms): 25 to 199 s each on one shared H100.", "a search for paths on the learned potential PET-MAD-S 1.6 (101 atoms): 1,289 s on 4 vCPUs (Intel Xeon).", "searches for lower electronic states, and single points in r²SCAN, PBEsol and RPBE, in our DFT code, 7 runs (100 to 101 atoms): 65 to 179 s each on one H100.", "r²SCAN relaxation of an element's crystal in our DFT code (1 atoms): 11 s on 8 vCPUs (AMD EPYC).", "PBEsol relaxation of an element's crystal in our DFT code (1 atoms): 8 s on 8 vCPUs (AMD EPYC).", "RPBE relaxation of an element's crystal in our DFT code (1 atoms): 9 s on 8 vCPUs (AMD EPYC).", "searches for lower electronic states, and single points in r²SCAN, PBEsol and RPBE, in our DFT code, 2 runs (100 atoms): 51 to 53 s each on one H200."]}